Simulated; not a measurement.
{"material": "amorphous Ta₇₅Ba₁₇Hf₈ oxide", "family": "optical oxide films and glasses", "design": {"base": "Ta", "second": "Hf", "second_percent": 8, "third": "Ba", "third_percent": 17, "fourth": null, "fourth_percent": 0}, "nominal_atomic_percent": {"Ba": 5.3, "Hf": 2.5, "O": 68.8, "Ta": 23.4}, "method": "The learned potential PET-MAD-S 1.6 cooled 6 melts of about 102 atoms (starting temperature 4300 to 4500 K) at 94 to 99 K/ps, with its pressure corrected to DFT's, to 45% of their starting temperature, and then to 300 K in a few ps. r²SCAN+rVV10 then relaxed each glass's atoms and volume at 0 K. Springs kept the hot anions from pairing. So fast a quench leaves more disorder than a real glass has, and the composition may really crystallise or unmix. VASP then calculated the cells in r²SCAN+rVV10 at one k-point, without spin. A cell counts as relaxed if no force is over 0.15 eV/Å. A learned potential proposes how the ions follow a strain or a field, and directions in which it slides are pinned. That can leave one cell's modulus a fifth too high. The moduli are Voigt's averages, an upper bound. Neighbours are counted within 1.32 times the cation's usual distance to its three nearest anions, and their means are over the cations. The mean bond length averages each kind of bond's median. The formation energy is from the elements' crystals and molecules, whose runs had their own cutoff and k-meshes, with no correction. The electrons' responses are plain r²SCAN's. The spectrum is of independent electrons on a finer mesh, with the empty bands raised by HSE06's shift. Tauc's line is fitted where α is 30,000 to 200,000 per cm, and no gap is given where it ends well below the cells' lowest transitions. The index is at 633 nm, from ε∞ in a finite field, with that spectrum's dispersion.", "check_against_measurements": {"summary": "Against measurements on dense films and bulk glasses of oxides and oxynitrides, this method's mean error, and its root-mean-square error in a change, were: density 1% low and 5% (45 cases); Young's modulus 18% low and 21% (29 cases); index 1% high and 3% (34 cases); dielectric constant κ 3% low and 37% (76 cases); Tauc gap 13% low and 23% (31 cases, and 1 with no value). Over amorphous materials of all sorts, they were 1% high and 2% for 50 bond lengths, and 1% high and 13% for 53 coordination numbers. No formation energy or thermal conductivity was compared.", "properties": {"density": {"bar": "met", "least_change_taken_as_resolved": "12%"}, "Young's modulus": {"bar": "missed, with an error in a change of 21% (23% among films), against a bar of 11% and 64% for predicting no change", "least_change_taken_as_resolved": "26%"}, "refractive index": {"bar": "missed, with an error in a change of 4.1% among films, against a bar of 3.5% and 19% for predicting no change", "least_change_taken_as_resolved": "7%"}, "dielectric constant κ": {"bar": "missed, with an error in a change of 37% (45% among films), against a bar of 15% and 90% for predicting no change", "least_change_taken_as_resolved": "57%"}, "Tauc gap": {"bar": "missed, with an error in a change of 23%, against a bar of 9% and 39% for predicting no change", "least_change_taken_as_resolved": "26%"}, "mean bond length": {"bar": "missed, with an error in a change of 2.7% among films, against a bar of 2% and 22% for predicting no change", "least_change_taken_as_resolved": "4%"}, "mean coordination number": {"bar": "missed, with an error in a change of 13% (15% among films), against a bar of 10% and 69% for predicting no change", "least_change_taken_as_resolved": "17%"}}}, "density_g_per_cm3": {"mean": 7.549, "standard_error": 0.041, "cells": 6}, "youngs_modulus_gpa": {"mean": 80.856, "standard_error": 2.841, "cells": 6}, "refractive_index": {"mean": 2.05, "standard_error": 0.004, "cells": 4}, "static_dielectric_constant": {"mean": 18.149, "standard_error": 0.446, "cells": 4}, "tauc_gap_ev": {"mean": 4.801, "standard_error": 0.042, "cells": 4}, "mean_coordination": {"mean": 6.208, "standard_error": 0.039, "cells": 6}, "mean_bond_length_angstrom": {"mean": 2.178, "standard_error": 0.007, "cells": 6}, "formation_energy_ev_per_atom": {"mean": -3.168, "standard_error": 0.007, "cells": 6}, "reuss_lower_bound_on_youngs_modulus_gpa": 65.922, "neighbours": {"Ba": {"O": {"number": 8.424, "median_distance_angstrom": 2.831}}, "Hf": {"O": {"number": 6.133, "median_distance_angstrom": 2.094}}, "O": {"Ba": {"number": 0.657, "median_distance_angstrom": 2.831}, "Hf": {"number": 0.217, "median_distance_angstrom": 2.094}, "Ta": {"number": 1.943, "median_distance_angstrom": 1.966}}, "Ta": {"O": {"number": 5.708, "median_distance_angstrom": 1.966}}}, "spectrum": {"note": "Near and below the gap it includes the defect states that so fast a quench leaves.", "photon_energy_ev": [3.8, 4.3, 4.8, 5.3, 5.8, 6.3, 6.8, 7.3, 7.8], "epsilon_2": [0.0, 0.0, 0.054, 0.677, 2.331, 3.86, 4.775, 5.002, 4.742]}, "notes_on_the_results": {"remarks": ["HSE06's highest filled and lowest empty levels at Γ, which may be a defect's, lie 4.76, 4.71, 4.67, 4.78 eV apart in the cells. It puts the six levels on each side of the gap 1.05 eV further apart, on average, than r²SCAN does.", "Tauc's line is fitted to the cells' mean r²SCAN spectrum of independent electrons, raised by that much, where α is 30,000 to 200,000 cm⁻¹. α first reaches 10,000 cm⁻¹ at 4.90 eV and 100,000 cm⁻¹ at 5.40 eV.", "The cells' own indices are 2.043, 2.044, 2.056, 2.056, and those cells' mean density is 7.524 g/cm³."]}, "run_times": ["melt and quench on the learned potential PET-MAD-S 1.6 (with VASP's single points, to correct its pressure), 6 runs (102 to 103 atoms): 7,600 to 17,518 s each on 4 vCPUs (AMD EPYC).", "r²SCAN+rVV10 relaxation in VASP, 6 runs (102 to 103 atoms): 505 to 1,487 s each on 16 vCPUs (Intel Xeon).", "r²SCAN response to a field in VASP, 4 runs (102 to 103 atoms): 2,465 to 3,324 s each on 16 vCPUs (AMD EPYC, Intel Xeon).", "r²SCAN+rVV10 force constants in VASP, 4 runs (102 to 103 atoms): 649 to 1,042 s each on 16 vCPUs (AMD EPYC, Intel Xeon).", "r²SCAN+rVV10 elastic constants in VASP, 6 runs (102 to 103 atoms): 1,396 to 2,031 s each on 16 vCPUs (AMD EPYC, Intel Xeon).", "HSE06 levels in VASP, 4 runs (102 to 103 atoms): 281 to 562 s each on 16 vCPUs (AMD EPYC, Intel Xeon).", "r²SCAN optical spectrum in VASP, 4 runs (102 to 103 atoms): 782 to 1,132 s each on 16 vCPUs (AMD EPYC, Intel Xeon)."]}